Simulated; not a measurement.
{"formula": "AgS2IO8", "space_group": "C2/m", "property": "electric field gradients and quadrupole couplings", "method": {"name": "r²SCAN+rVV10", "program": "dft", "known_error": "In our tests on 74 crystals, 83 quadrupole couplings of various elements lay typically 10% from the measured ones, and within 25% four times in five, though small ones can be far off."}, "notes": ["The gradients are for atoms at rest. Vzz is the tensor's principal value of largest size. A coupling is the size of eQVzz/h, for the isotope's tabulated quadrupole moment Q (Stone, IAEA, INDC(NDS)-0833, 2021). A site's number counts its element's sites in the structure's order.", "Spin–orbit coupling is left out, which can move the gradients at and beside I. In our tests it moved some heavy elements' by next to nothing, and Bi's in Bi₂Se₃ by over half.", "The remaining notes are on the crystal's structure and ground state.", "r²SCAN+rVV10 puts Cu's and Ag's filled d levels too high, so such a compound's gap is typically 0.8 to 1.5 eV too narrow, and can close.", "With spin–orbit coupling a gap in r²SCAN+rVV10 is usually too narrow, so it needn't be nearer the real one than the gap without."], "caution": "The crystal's structure or ground state is in some doubt; see the notes after the results.", "values": {"sites": {"Ag": {"Vzz_1e21_V_per_m2": -9.26, "asymmetry": 0.14}, "S": {"Vzz_1e21_V_per_m2": -5.21, "asymmetry": 0.42, "isotope": "33S", "quadrupole_coupling_size_MHz": 8.74, "highest_NQR_line_MHz": 4.5}, "I": {"Vzz_1e21_V_per_m2": -220, "asymmetry": 0.09, "Vzz_axis": "at 87° to its shortest bond (to O)", "isotope": "127I", "quadrupole_coupling_size_MHz": 3655, "highest_NQR_line_MHz": 1095}, "O1": {"Vzz_1e21_V_per_m2": 12.5, "asymmetry": 0.17, "isotope": "17O", "quadrupole_coupling_size_MHz": 7.76, "highest_NQR_line_MHz": 2.31}, "O2": {"Vzz_1e21_V_per_m2": 12.3, "asymmetry": 0.04, "isotope": "17O", "quadrupole_coupling_size_MHz": 7.62, "highest_NQR_line_MHz": 2.29}, "O3": {"Vzz_1e21_V_per_m2": 14.6, "asymmetry": 0.67, "isotope": "17O", "quadrupole_coupling_size_MHz": 9.01, "highest_NQR_line_MHz": 2.52}}}, "structure": {"cell": {"a": 9.578, "b": 5.223, "c": 7.788, "beta": 121.98}, "sites": [["Ag", "2a", 0, 0, 0], ["S", "4i", 0.3963, 0, 0.2027], ["I", "2c", 0, 0, 0.5], ["O", "4i", 0.2772, 0, 0.2635], ["O", "4i", 0.3356, 0, 0.9897], ["O", "8j", 0.0136, 0.2695, 0.2998]], "relaxed_in": "r²SCAN+rVV10", "starting_structure": "a guess, made by putting other elements into another crystal's structure, and relaxing or resizing it with learned potentials"}, "ground_state": {"method": "r²SCAN+rVV10", "program": "dft", "energy_above_hull_meV_per_atom": 0, "magnetic_order": "none"}, "notes_on_the_results": {"notes": ["By Löwdin's projections, I's p orbital along the axis of Vzz holds 1.98 electrons, and the two across it 0.75 each on average. These counts move charge from anions to cations, so they compare only between sites with like neighbours, and to about 0.03 electron. In our tests such counts followed large changes of a gradient, but not always those of about 10%.", "The remaining notes are on the crystal's structure and ground state.", "The crystal's relaxation began in space group C2 with 12 atoms in the primitive cell, and ended within 0.03 Å of the higher symmetry of space group C2/m.", "The crystal's strongest bonds, judged by their lengths, formed layers before its relaxation, and now form a three-dimensional network."]}, "run_times": {"this_property": ["r²SCAN+rVV10 single point with electric field gradients (12 atoms, 240 k-points): 15 s on 16 vCPUs (AMD EPYC).", "r²SCAN+rVV10 single point (12 atoms, 240 k-points): 15 s on 16 vCPUs (Intel Xeon).", "Together these used 8.0 vCPU-minutes."]}}